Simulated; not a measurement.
{"material": "amorphous Zn₀.₆Dy₀.₄O₀.₈₇N₀.₂₂ on Ge", "family": "amorphous insulators on silicon, germanium and other cubic channels", "design": {"channel": "Ge", "host": "Zn", "guest": "Dy", "share": 0.4, "nitrogen": 0.2}, "what": "one periodic stack of amorphous Zn₀.₆Dy₀.₄O₀.₈₇N₀.₂₂ and Ge(001), with two interfaces", "formula": "Dy28Zn42Ge88N18O73", "method": "A stack is periodic, with two abrupt interfaces on Ge(001), and has no native oxide, interlayer, hydrogen or fixed charge. The insulator has just enough extra anions to take the electrons of the faces' cut bonds. The insulator was melted and quenched between the faces by the learned potential PET-MAD, with every mass set to 25 u, under restraints that keep the channel whole, its back bonds free of anions, the anions apart and the film unpolarised. Then r²SCAN relaxed it for up to about eight steps at one k-point, with the channel's inner planes held, and lined up the two sides by the potentials at their atoms. The insulator's edges are medians over 6 cells of the glass alone, which PET-MAD quenched and r²SCAN relaxed. They are from PBE0 with 1/ε∞ of exact exchange, in one snapshot of PET-MAD's zero-point and 300 K vibrations. The channel's edges are HSE06's at r²SCAN's lattice, with the valence edge raised as spin–orbit coupling raises r²SCAN's. The code is our DFT code, but for the channel's lattice and spin–orbit shift and the glass's ε∞, which are VASP's.", "check_against_measurements": {"summary": "This method failed its check, against internal photoemission from one group on 12 channels and photoemission from seven groups on silicon. Between channels, a change in the insulator's conduction edge over the channel's valence edge was 0.68 eV off (root mean square), where 0.5 was allowed and predicting no change gives 0.70. A change of insulator was 0.69 eV off for electrons, against 0.64, and 0.87 for holes, against 0.92. Without silica, both were about twice as far off as predicting no change. Against internal photoemission, the conduction edges of insulators other than silica lay 0.5 eV too low on silicon, on average, and 0.5 eV too high on germanium. Barriers for holes were 0.7 eV too high on average, and Al₂O₃'s and HfO₂'s on silicon 0.9 to 2.3 eV too high. Nine of the alloy channels weren't compared, SiGe among them. The channel's gap, which the barrier for electrons subtracts, is unchecked, as are the density, the permittivity and the bonds.", "properties": {}}, "known_limit": "Where our DFT code holds a lanthanide's 4f shell in the core, it uses pslibrary's PAW files with an added f projector. That projector was set by agreement with VASP, so a repeat in VASP isn't wholly independent.", "caveats": ["The potential feels no long-range field, and it sets where the ions near the interface end up, and so the interface's dipole. Melting eight pairs again in r²SCAN moved their mean barriers by up to 0.7 eV, and the standard errors leave that out.", "A stack has a gap if r²SCAN gives it over 0.3 eV at its one k-point. The others are averaged in, and the mean is unsound if they are the majority.", "The learned potential treated Dy as Y. DFT has Dy with its 4f shell in the core, so the edges leave out any 4f levels.", "By our own rule, a cell is partly crystallised if its cations' strongest Bragg peak is over half a perfect crystal's. Glassy ones have 0.15 to 0.4 of it, and some lie between.", "The hybrid's gaps of these glasses can miss those of real films by about 2 eV either way. Silica's is 9.9 eV against a measured 8.9 (Afanas'ev and Stesmans, 2000)."], "this_stack": {"electron_barrier_ev": 0.724, "hole_barrier_ev": 1.792, "r2scan_gap_at_one_k_point_ev": 0.949}, "mean_of_all_stacks": {"electron_barrier_ev": 0.892, "hole_barrier_ev": 1.624, "percent_with_a_gap": 80.0}, "partly_crystallised": false, "strongest_bragg_peak_of_the_cations": 0.149, "mean_atom_of_the_channel_faces": {"bonds_to_insulator_anions": 2.0, "bonds_to_insulator_cations": 0.062, "bonds_along_the_face": 0.0, "share_with_under_four_bonds": 0.0}, "largest_force_left_ev_angstrom": 0.046, "quench_ps": 14.7, "structure_from_learned_potential": {"lattice_angstrom": [[11.361, 0.0, 0.0], [0.0, 11.361, 0.0], [0.0, 0.0, 34.295]], "sites_fractional": [["Ge", 0.9806, 0.9965, 0.4158], ["Ge", 0.2685, 0.2728, 0.4189], ["Ge", 0.9903, 0.4943, 0.4217], ["Ge", 0.2622, 0.7796, 0.4127], ["Ge", 0.4963, 0.9788, 0.4111], ["Ge", 0.773, 0.2979, 0.4128], ["Ge", 0.4861, 0.4777, 0.4138], ["Ge", 0.7822, 0.7774, 0.4138], ["Ge", 0.1235, 0.3793, 0.377], ["Ge", 0.3789, 0.1304, 0.3763], ["Ge", 0.1242, 0.8912, 0.3723], ["Ge", 0.3717, 0.6258, 0.3759], ["Ge", 0.629, 0.3849, 0.3691], ["Ge", 0.8769, 0.1417, 0.375], ["Ge", 0.6357, 0.8729, 0.371], ["Ge", 0.892, 0.6331, 0.3746], ["Ge", 0.0063, 0.2535, 0.3325], ["Ge", 0.2547, 0.0093, 0.3321], ["Ge", 0.0078, 0.7563, 0.3314], ["Ge", 0.2483, 0.5012, 0.3334], ["Ge", 0.5028, 0.2513, 0.3321], ["Ge", 0.7552, 0.0087, 0.3324], ["Ge", 0.5012, 0.7478, 0.3327], ["Ge", 0.7581, 0.5124, 0.3317], ["Ge", 0.125, 0.125, 0.2899], ["Ge", 0.375, 0.375, 0.2899], ["Ge", 0.125, 0.625, 0.2899], ["Ge", 0.375, 0.875, 0.2899], ["Ge", 0.625, 0.125, 0.2899], ["Ge", 0.875, 0.375, 0.2899], ["Ge", 0.625, 0.625, 0.2899], ["Ge", 0.875, 0.875, 0.2899], ["Ge", 0.0, 0.0, 0.2485], ["Ge", 0.25, 0.25, 0.2485], ["Ge", 0.0, 0.5, 0.2485], ["Ge", 0.25, 0.75, 0.2485], ["Ge", 0.5, 0.0, 0.2485], ["Ge", 0.75, 0.25, 0.2485], ["Ge", 0.5, 0.5, 0.2485], ["Ge", 0.75, 0.75, 0.2485], ["Ge", 0.125, 0.375, 0.207], ["Ge", 0.375, 0.125, 0.207], ["Ge", 0.125, 0.875, 0.207], ["Ge", 0.375, 0.625, 0.207], ["Ge", 0.625, 0.375, 0.207], ["Ge", 0.875, 0.125, 0.207], ["Ge", 0.625, 0.875, 0.207], ["Ge", 0.875, 0.625, 0.207], ["Ge", 0.0, 0.25, 0.1656], ["Ge", 0.25, 0.0, 0.1656], ["Ge", 0.0, 0.75, 0.1656], ["Ge", 0.25, 0.5, 0.1656], ["Ge", 0.5, 0.25, 0.1656], ["Ge", 0.75, 0.0, 0.1656], ["Ge", 0.5, 0.75, 0.1656], ["Ge", 0.75, 0.5, 0.1656], ["Ge", 0.125, 0.125, 0.1242], ["Ge", 0.375, 0.375, 0.1242], ["Ge", 0.125, 0.625, 0.1242], ["Ge", 0.375, 0.875, 0.1242], ["Ge", 0.625, 0.125, 0.1242], ["Ge", 0.875, 0.375, 0.1242], ["Ge", 0.625, 0.625, 0.1242], ["Ge", 0.875, 0.875, 0.1242], ["Ge", 0.9977, 0.005, 0.0798], ["Ge", 0.2559, 0.2493, 0.0815], ["Ge", 0.0035, 0.4965, 0.0818], ["Ge", 0.2453, 0.7584, 0.081], ["Ge", 0.5028, 0.9961, 0.0835], ["Ge", 0.7551, 0.2502, 0.0814], ["Ge", 0.4978, 0.4994, 0.0816], ["Ge", 0.7616, 0.7406, 0.0826], ["Ge", 0.1415, 0.3857, 0.0401], ["Ge", 0.3829, 0.1202, 0.0409], ["Ge", 0.1184, 0.8804, 0.0356], ["Ge", 0.3838, 0.6428, 0.0422], ["Ge", 0.6218, 0.367, 0.0407], ["Ge", 0.8877, 0.1422, 0.0361], ["Ge", 0.6412, 0.8769, 0.0465], ["Ge", 0.8741, 0.6073, 0.0375], ["Ge", 0.0357, 0.2633, 0.9926], ["Ge", 0.2408, 0.0248, 0.9961], ["Ge", 0.0165, 0.7203, 0.9967], ["Ge", 0.2527, 0.5384, 0.9988], ["Ge", 0.5245, 0.2209, 0.9969], ["Ge", 0.7485, 0.0105, 0.0033], ["Ge", 0.5348, 0.7466, 0.0035], ["Ge", 0.7124, 0.5051, 0.9959], ["O", 0.208, 0.2348, 0.466], ["O", 0.8027, 0.4175, 0.5858], ["N", 0.1313, 0.1467, 0.878], ["Zn", 0.0972, 0.0949, 0.8245], ["Zn", 0.4978, 0.5236, 0.6212], ["O", 0.1426, 0.4543, 0.7991], ["O", 0.6685, 0.9984, 0.6755], ["O", 0.0852, 0.3261, 0.7103], ["Dy", 0.2604, 0.9019, 0.5586], ["Zn", 0.1381, 0.899, 0.6605], ["Zn", 0.5844, 0.0472, 0.629], ["Zn", 0.513, 0.6565, 0.5451], ["O", 0.8212, 0.1209, 0.5212], ["O", 0.5534, 0.9948, 0.4585], ["Zn", 0.7456, 0.3947, 0.6443], ["N", 0.6326, 0.2712, 0.7162], ["Dy", 0.8471, 0.8592, 0.9114], ["Zn", 0.9976, 0.0926, 0.6279], ["O", 0.8214, 0.53, 0.7373], ["Dy", 0.5099, 0.0249, 0.9299], ["O", 0.66, 0.5448, 0.6461], ["O", 0.505, 0.6143, 0.7243], ["O", 0.4217, 0.9052, 0.5928], ["Zn", 0.1543, 0.3884, 0.4923], ["O", 0.2924, 0.4787, 0.735], ["O", 0.7014, 0.6238, 0.8127], ["O", 0.1653, 0.1591, 0.9794], ["O", 0.8156, 0.7551, 0.5641], ["Zn", 0.4562, 0.1338, 0.5614], ["Zn", 0.607, 0.9305, 0.7263], ["O", 0.1605, 0.563, 0.6727], ["O", 0.4369, 0.409, 0.6606], ["O", 0.0443, 0.0403, 0.4608], ["N", 0.7627, 0.6761, 0.8989], ["O", 0.9077, 0.448, 0.6528], ["Zn", 0.58, 0.1786, 0.7597], ["Zn", 0.527, 0.2616, 0.6648], ["Zn", 0.9982, 0.7371, 0.8407], ["O", 0.3082, 0.9583, 0.4992], ["Dy", 0.4741, 0.4141, 0.7285], ["Zn", 0.1422, 0.9174, 0.4825], ["N", 0.0303, 0.6141, 0.8762], ["Zn", 0.8208, 0.119, 0.7861], ["Dy", 0.1221, 0.8629, 0.7644], ["O", 0.9588, 0.7173, 0.9485], ["Dy", 0.1982, 0.6146, 0.605], ["O", 0.8771, 0.8891, 0.4328], ["O", 0.6779, 0.2256, 0.4438], ["O", 0.6781, 0.2431, 0.635], ["O", 0.0443, 0.9107, 0.7064], ["N", 0.4722, 0.2497, 0.9473], ["N", 0.5199, 0.8261, 0.9561], ["O", 0.3218, 0.226, 0.8072], ["O", 0.4095, 0.0182, 0.8716], ["Zn", 0.3027, 0.1306, 0.4999], ["N", 0.0608, 0.5214, 0.4698], ["Dy", 0.3175, 0.6607, 0.7024], ["O", 0.0328, 0.8717, 0.8884], ["Zn", 0.8246, 0.8754, 0.7756], ["O", 0.9515, 0.3769, 0.8664], ["Zn", 0.5636, 0.3375, 0.8308], ["O", 0.4828, 0.8545, 0.814], ["Zn", 0.6716, 0.5722, 0.8657], ["O", 0.3739, 0.6473, 0.6365], ["O", 0.1484, 0.6423, 0.9792], ["Zn", 0.7306, 0.7295, 0.5153], ["Zn", 0.0295, 0.2621, 0.9006], ["Zn", 0.2586, 0.3106, 0.5676], ["Dy", 0.3398, 0.0589, 0.7033], ["Zn", 0.1425, 0.6449, 0.4964], ["O", 0.7789, 0.5484, 0.5139], ["N", 0.5152, 0.5077, 0.5639], ["Dy", 0.9951, 0.8132, 0.576], ["Dy", 0.3696, 0.0417, 0.8036], ["N", 0.6942, 0.7993, 0.7439], ["O", 0.0067, 0.6037, 0.5933], ["O", 0.3847, 0.6145, 0.8235], ["Dy", 0.546, 0.6813, 0.7857], ["O", 0.302, 0.982, 0.9495], ["Dy", 0.4711, 0.3885, 0.5069], ["Zn", 0.3748, 0.8177, 0.6353], ["O", 0.2418, 0.7218, 0.7578], ["O", 0.7923, 0.9867, 0.8189], ["O", 0.8996, 0.1219, 0.6735], ["Zn", 0.5708, 0.9126, 0.5596], ["Dy", 0.9948, 0.3921, 0.5924], ["Dy", 0.7552, 0.2152, 0.5748], ["O", 0.7975, 0.282, 0.7899], ["Zn", 0.6774, 0.4643, 0.5502], ["Zn", 0.585, 0.368, 0.9246], ["O", 0.7346, 0.7073, 0.4565], ["O", 0.9589, 0.9267, 0.6253], ["N", 0.612, 0.6204, 0.9825], ["Dy", 0.6978, 0.6441, 0.7019], ["O", 0.5633, 0.1602, 0.8147], ["Dy", 0.2456, 0.3781, 0.6722], ["Zn", 0.4571, 0.8708, 0.4852], ["O", 0.1659, 0.0885, 0.6584], ["Dy", 0.2666, 0.3076, 0.9421], ["N", 0.2845, 0.7432, 0.8933], ["O", 0.7399, 0.4341, 0.9498], ["Dy", 0.2063, 0.9638, 0.8891], ["Zn", 0.6422, 0.7083, 0.9347], ["Zn", 0.3797, 0.7899, 0.9331], ["Zn", 0.7422, 0.1674, 0.6875], ["Dy", 0.6432, 0.1332, 0.4943], ["Zn", 0.9171, 0.4566, 0.5001], ["Dy", 0.8565, 0.9123, 0.6818], ["O", 0.3937, 0.8613, 0.4278], ["Zn", 0.2558, 0.5757, 0.7864], ["O", 0.9589, 0.1972, 0.5869], ["N", 0.9594, 0.7668, 0.7883], ["O", 0.433, 0.1228, 0.6484], ["Zn", 0.9372, 0.3098, 0.8172], ["Zn", 0.7256, 0.5332, 0.4591], ["Dy", 0.2071, 0.3054, 0.764], ["N", 0.8518, 0.4179, 0.4396], ["Zn", 0.2822, 0.1157, 0.6188], ["O", 0.823, 0.9322, 0.9678], ["Zn", 0.2526, 0.2443, 0.8555], ["O", 0.2877, 0.4136, 0.5252], ["Zn", 0.84, 0.647, 0.7832], ["O", 0.6456, 0.3046, 0.5297], ["O", 0.8721, 0.0228, 0.7431], ["O", 0.4838, 0.0316, 0.7465], ["Dy", 0.0008, 0.1351, 0.5227], ["N", 0.0406, 0.3481, 0.9483], ["O", 0.186, 0.7172, 0.5437], ["N", 0.6076, 0.0701, 0.5727], ["O", 0.0355, 0.1982, 0.7862], ["N", 0.5563, 0.4466, 0.8754], ["O", 0.0746, 0.9509, 0.5378], ["O", 0.3389, 0.2569, 0.7162], ["O", 0.2077, 0.0538, 0.7498], ["O", 0.3184, 0.4875, 0.9544], ["O", 0.2676, 0.385, 0.8838], ["Zn", 0.7217, 0.3879, 0.7546], ["N", 0.5612, 0.7925, 0.5216], ["Dy", 0.6173, 0.9845, 0.8402], ["O", 0.188, 0.4031, 0.609], ["O", 0.1852, 0.7685, 0.4579], ["O", 0.1774, 0.8146, 0.6134], ["Dy", 0.0311, 0.1184, 0.7202], ["Zn", 0.1176, 0.717, 0.9096], ["O", 0.0174, 0.3396, 0.5274], ["Dy", 0.3746, 0.5369, 0.884], ["O", 0.6665, 0.9688, 0.8986], ["O", 0.5686, 0.4257, 0.7821], ["Dy", 0.9956, 0.4972, 0.703], ["Zn", 0.0836, 0.4863, 0.8484], ["O", 0.6255, 0.0956, 0.9819], ["O", 0.1995, 0.9494, 0.8218], ["Zn", 0.365, 0.7816, 0.8453], ["Dy", 0.9026, 0.5337, 0.9181], ["O", 0.8297, 0.7238, 0.6642], ["O", 0.3804, 0.3765, 0.4363], ["O", 0.3142, 0.862, 0.6856], ["N", 0.2831, 0.1417, 0.5641], ["O", 0.5553, 0.5063, 0.4594], ["Dy", 0.8172, 0.6185, 0.6106], ["O", 0.4561, 0.1959, 0.5048]]}, "structure_after_r2scan": {"lattice_angstrom": [[11.361, 0.0, 0.0], [0.0, 11.361, 0.0], [0.0, 0.0, 34.295]], "sites_fractional": [["Ge", 0.9737, 0.9894, 0.4157], ["Ge", 0.2616, 0.2658, 0.4172], ["Ge", 0.9812, 0.4856, 0.4207], ["Ge", 0.2523, 0.7708, 0.4121], ["Ge", 0.4866, 0.9691, 0.4108], ["Ge", 0.7621, 0.2887, 0.4124], ["Ge", 0.4787, 0.471, 0.4137], ["Ge", 0.7745, 0.77, 0.4138], ["Ge", 0.117, 0.374, 0.3764], ["Ge", 0.3749, 0.1248, 0.3763], ["Ge", 0.119, 0.887, 0.3722], ["Ge", 0.3659, 0.6198, 0.3761], ["Ge", 0.6233, 0.3807, 0.3689], ["Ge", 0.8714, 0.1362, 0.3754], ["Ge", 0.6294, 0.8684, 0.3711], ["Ge", 0.8867, 0.6285, 0.375], ["Ge", 0.0014, 0.2482, 0.3319], ["Ge", 0.2511, 0.0052, 0.3316], ["Ge", 0.0031, 0.752, 0.3311], ["Ge", 0.2443, 0.4965, 0.3327], ["Ge", 0.4987, 0.2476, 0.3314], ["Ge", 0.7512, 0.0039, 0.3321], ["Ge", 0.4967, 0.7436, 0.3323], ["Ge", 0.7545, 0.5086, 0.3314], ["Ge", 0.125, 0.125, 0.2899], ["Ge", 0.375, 0.375, 0.2899], ["Ge", 0.125, 0.625, 0.2899], ["Ge", 0.375, 0.875, 0.2899], ["Ge", 0.625, 0.125, 0.2899], ["Ge", 0.875, 0.375, 0.2899], ["Ge", 0.625, 0.625, 0.2899], ["Ge", 0.875, 0.875, 0.2899], ["Ge", 0.0, 0.0, 0.2485], ["Ge", 0.25, 0.25, 0.2485], ["Ge", 0.0, 0.5, 0.2485], ["Ge", 0.25, 0.75, 0.2485], ["Ge", 0.5, 0.0, 0.2485], ["Ge", 0.75, 0.25, 0.2485], ["Ge", 0.5, 0.5, 0.2485], ["Ge", 0.75, 0.75, 0.2485], ["Ge", 0.125, 0.375, 0.207], ["Ge", 0.375, 0.125, 0.207], ["Ge", 0.125, 0.875, 0.207], ["Ge", 0.375, 0.625, 0.207], ["Ge", 0.625, 0.375, 0.207], ["Ge", 0.875, 0.125, 0.207], ["Ge", 0.625, 0.875, 0.207], ["Ge", 0.875, 0.625, 0.207], ["Ge", 0.0, 0.25, 0.1656], ["Ge", 0.25, 0.0, 0.1656], ["Ge", 0.0, 0.75, 0.1656], ["Ge", 0.25, 0.5, 0.1656], ["Ge", 0.5, 0.25, 0.1656], ["Ge", 0.75, 0.0, 0.1656], ["Ge", 0.5, 0.75, 0.1656], ["Ge", 0.75, 0.5, 0.1656], ["Ge", 0.125, 0.125, 0.1242], ["Ge", 0.375, 0.375, 0.1242], ["Ge", 0.125, 0.625, 0.1242], ["Ge", 0.375, 0.875, 0.1242], ["Ge", 0.625, 0.125, 0.1242], ["Ge", 0.875, 0.375, 0.1242], ["Ge", 0.625, 0.625, 0.1242], ["Ge", 0.875, 0.875, 0.1242], ["Ge", 0.9972, 0.0028, 0.0799], ["Ge", 0.2547, 0.2486, 0.0824], ["Ge", 0.0013, 0.4974, 0.0823], ["Ge", 0.2429, 0.7571, 0.081], ["Ge", 0.5021, 0.9961, 0.0841], ["Ge", 0.7527, 0.2504, 0.0817], ["Ge", 0.4968, 0.4986, 0.0818], ["Ge", 0.7589, 0.7414, 0.0828], ["Ge", 0.1356, 0.3803, 0.0413], ["Ge", 0.3784, 0.1167, 0.0416], ["Ge", 0.1118, 0.8744, 0.0345], ["Ge", 0.3776, 0.6369, 0.042], ["Ge", 0.616, 0.3624, 0.0406], ["Ge", 0.8807, 0.1364, 0.0369], ["Ge", 0.6341, 0.8734, 0.0461], ["Ge", 0.8666, 0.6031, 0.0378], ["Ge", 0.0273, 0.2574, 0.9954], ["Ge", 0.2352, 0.0215, 0.9976], ["Ge", 0.0071, 0.7109, 0.9963], ["Ge", 0.2439, 0.5296, 0.9993], ["Ge", 0.5153, 0.216, 0.9967], ["Ge", 0.7398, 0.0072, 0.0034], ["Ge", 0.5261, 0.7423, 0.004], ["Ge", 0.7029, 0.5009, 0.9958], ["O", 0.1994, 0.2228, 0.4631], ["O", 0.7812, 0.3991, 0.5853], ["N", 0.1193, 0.1423, 0.8798], ["Zn", 0.0743, 0.0807, 0.8278], ["Zn", 0.4722, 0.504, 0.6206], ["O", 0.1013, 0.4228, 0.8014], ["O", 0.6396, 0.9776, 0.6751], ["O", 0.0559, 0.3056, 0.7103], ["Dy", 0.2455, 0.8801, 0.5582], ["Zn", 0.1074, 0.8805, 0.6603], ["Zn", 0.5492, 0.0179, 0.6283], ["Zn", 0.4933, 0.6387, 0.5446], ["O", 0.8014, 0.1027, 0.5221], ["O", 0.5426, 0.9807, 0.4585], ["Zn", 0.7237, 0.3778, 0.6435], ["N", 0.6053, 0.2551, 0.7166], ["Dy", 0.8378, 0.85, 0.9118], ["Zn", 0.9736, 0.0733, 0.6275], ["O", 0.7876, 0.5182, 0.7335], ["Dy", 0.4999, 0.0172, 0.9303], ["O", 0.6356, 0.5261, 0.6439], ["O", 0.4741, 0.5956, 0.7234], ["O", 0.4041, 0.887, 0.5956], ["Zn", 0.1382, 0.3701, 0.4904], ["O", 0.2616, 0.4563, 0.7371], ["O", 0.6715, 0.6178, 0.8125], ["O", 0.1567, 0.1543, 0.982], ["O", 0.796, 0.7405, 0.5638], ["Zn", 0.4369, 0.1191, 0.5599], ["Zn", 0.5828, 0.9106, 0.7272], ["O", 0.134, 0.5402, 0.6732], ["O", 0.4091, 0.3905, 0.661], ["O", 0.0324, 0.0295, 0.4621], ["N", 0.7492, 0.6676, 0.8977], ["O", 0.8867, 0.43, 0.6514], ["Zn", 0.5587, 0.1589, 0.7594], ["Zn", 0.5028, 0.2439, 0.6635], ["Zn", 0.9684, 0.6847, 0.8306], ["O", 0.2924, 0.9423, 0.4994], ["Dy", 0.4441, 0.3931, 0.7281], ["Zn", 0.1269, 0.9021, 0.4823], ["N", 0.0169, 0.6039, 0.8735], ["Zn", 0.8124, 0.1224, 0.7884], ["Dy", 0.0995, 0.8491, 0.765], ["O", 0.9432, 0.7029, 0.9491], ["Dy", 0.1784, 0.5935, 0.6038], ["O", 0.8703, 0.8815, 0.4321], ["O", 0.6681, 0.219, 0.4446], ["O", 0.654, 0.2277, 0.6355], ["O", 0.0159, 0.8972, 0.7077], ["N", 0.4576, 0.244, 0.9478], ["N", 0.5065, 0.8208, 0.9566], ["O", 0.3039, 0.2141, 0.8064], ["O", 0.3996, 0.008, 0.8714], ["Zn", 0.2856, 0.1138, 0.4982], ["N", 0.0484, 0.5068, 0.4698], ["Dy", 0.2869, 0.6398, 0.7029], ["O", 0.0261, 0.8802, 0.8985], ["Zn", 0.8045, 0.8776, 0.7755], ["O", 0.9333, 0.3672, 0.8688], ["Zn", 0.5407, 0.3284, 0.83], ["O", 0.459, 0.8347, 0.8129], ["Zn", 0.6532, 0.5647, 0.8657], ["O", 0.3479, 0.6269, 0.6376], ["O", 0.1389, 0.6332, 0.9815], ["Zn", 0.7133, 0.7123, 0.5148], ["Zn", 0.0078, 0.251, 0.9026], ["Zn", 0.239, 0.2932, 0.5662], ["Dy", 0.3136, 0.0398, 0.7031], ["Zn", 0.1332, 0.6287, 0.4954], ["O", 0.7636, 0.5305, 0.5136], ["N", 0.4938, 0.4892, 0.5632], ["Dy", 0.977, 0.794, 0.576], ["Dy", 0.3498, 0.0275, 0.8044], ["N", 0.6848, 0.7851, 0.7408], ["O", 0.9861, 0.5872, 0.5926], ["O", 0.3482, 0.594, 0.8237], ["Dy", 0.5082, 0.6462, 0.7865], ["O", 0.2944, 0.9829, 0.9506], ["Dy", 0.4526, 0.3735, 0.5055], ["Zn", 0.3434, 0.7979, 0.6364], ["O", 0.2079, 0.6988, 0.7586], ["O", 0.774, 0.9858, 0.819], ["O", 0.871, 0.1002, 0.6719], ["Zn", 0.5525, 0.8952, 0.5587], ["Dy", 0.9728, 0.3737, 0.5906], ["Dy", 0.7315, 0.1952, 0.5757], ["O", 0.7898, 0.2877, 0.7891], ["Zn", 0.6577, 0.4468, 0.5492], ["Zn", 0.5671, 0.3626, 0.9244], ["O", 0.7285, 0.6976, 0.4565], ["O", 0.9424, 0.9046, 0.6264], ["N", 0.6047, 0.6177, 0.9828], ["Dy", 0.6659, 0.629, 0.6988], ["O", 0.5441, 0.1476, 0.8145], ["Dy", 0.2163, 0.3568, 0.6718], ["Zn", 0.4427, 0.8568, 0.4842], ["O", 0.1419, 0.0716, 0.6583], ["Dy", 0.2465, 0.2968, 0.9415], ["N", 0.2701, 0.7329, 0.8941], ["O", 0.7275, 0.43, 0.9495], ["Dy", 0.197, 0.9619, 0.892], ["Zn", 0.6265, 0.7014, 0.9333], ["Zn", 0.3683, 0.7804, 0.9329], ["Zn", 0.7129, 0.1466, 0.6871], ["Dy", 0.6278, 0.1212, 0.4936], ["Zn", 0.9018, 0.4384, 0.4981], ["Dy", 0.8275, 0.894, 0.682], ["O", 0.3825, 0.8533, 0.4272], ["Zn", 0.2158, 0.5498, 0.7868], ["O", 0.9374, 0.1791, 0.5867], ["N", 0.9313, 0.755, 0.7843], ["O", 0.4067, 0.1055, 0.6488], ["Zn", 0.9332, 0.3253, 0.8143], ["Zn", 0.7152, 0.5233, 0.458], ["Dy", 0.1783, 0.2793, 0.7634], ["N", 0.8417, 0.4098, 0.4386], ["Zn", 0.2581, 0.0978, 0.6181], ["O", 0.8092, 0.9285, 0.967], ["Zn", 0.2334, 0.2388, 0.8539], ["O", 0.2699, 0.3978, 0.5245], ["Zn", 0.7916, 0.6544, 0.7753], ["O", 0.6239, 0.2864, 0.5309], ["O", 0.8379, 0.0203, 0.7422], ["O", 0.4591, 0.0124, 0.7468], ["Dy", 0.9813, 0.1164, 0.5239], ["N", 0.0292, 0.3378, 0.9502], ["O", 0.1741, 0.6966, 0.544], ["N", 0.5857, 0.052, 0.573], ["O", 0.0081, 0.175, 0.7877], ["N", 0.5345, 0.4396, 0.875], ["O", 0.059, 0.9308, 0.5381], ["O", 0.3104, 0.2377, 0.7157], ["O", 0.1825, 0.0421, 0.7499], ["O", 0.3015, 0.4764, 0.9539], ["O", 0.2345, 0.3845, 0.8825], ["Zn", 0.6948, 0.3753, 0.7538], ["N", 0.5421, 0.7746, 0.5212], ["Dy", 0.5976, 0.9681, 0.8396], ["O", 0.1652, 0.3844, 0.6081], ["O", 0.1761, 0.7547, 0.4575], ["O", 0.1584, 0.7942, 0.6137], ["Dy", 0.0018, 0.1002, 0.7193], ["Zn", 0.0972, 0.7216, 0.903], ["O", 0.0005, 0.3198, 0.5263], ["Dy", 0.3541, 0.5305, 0.8855], ["O", 0.6518, 0.9572, 0.8977], ["O", 0.5405, 0.4226, 0.7819], ["Dy", 0.9668, 0.4769, 0.7029], ["Zn", 0.0854, 0.4598, 0.8576], ["O", 0.6168, 0.0925, 0.9819], ["O", 0.1808, 0.9375, 0.8233], ["Zn", 0.3387, 0.7682, 0.8442], ["Dy", 0.8858, 0.5259, 0.9173], ["O", 0.7991, 0.709, 0.6613], ["O", 0.3723, 0.369, 0.4354], ["O", 0.2822, 0.8415, 0.6873], ["N", 0.264, 0.1244, 0.5635], ["O", 0.5446, 0.4967, 0.46], ["Dy", 0.7945, 0.6009, 0.6088], ["O", 0.4383, 0.1808, 0.5038]]}, "definitions": "The barrier for holes is the channel's valence edge less the insulator's, and that for electrons is the insulator's conduction edge less the channel's. By our own rule, the glass's valence edge passes over one filled level for every 20 anions, which in oxides usually puts it 0.2 to 0.7 eV under the highest, and with nitrogen can put it further. Its conduction edge passes over up to as many empty levels that are spread over fewer than ten atoms.", "run_times": ["r²SCAN and HSE06 on the channel's crystal in our DFT code (8 atoms): 44 s on 16 vCPUs (Intel Xeon).", "melt, quench and vibrations of the glass with PET-MAD, 6 runs (115 atoms): 954 to 3,146 s each on 4 vCPUs (AMD EPYC, Intel Xeon).", "r²SCAN relaxation of the glass in our DFT code, 6 runs (115 atoms): 404 to 1,862 s each on 16 vCPUs (Intel Xeon).", "levels of the glass in our DFT code, once with HSE06 and twice with dielectric-dependent PBE0, 6 runs (115 atoms): 347 to 795 s each on 16 vCPUs (AMD EPYC, Intel Xeon).", "melt and quench of the insulator on the channel with PET-MAD, 10 runs (249 atoms): 669 to 1,585 s each on 16 vCPUs (AMD EPYC, Intel Xeon).", "r²SCAN relaxation of the stack in our DFT code, 10 runs (249 atoms): 342 to 769 s each on 16 vCPUs (AMD EPYC, Intel Xeon)."]}